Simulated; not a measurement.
{"material": "amorphous SiO₂/largely crystalline HfO₂ with an oxide layer of 50% B and 50% In", "family": "dipole layers between amorphous silica and largely crystalline hafnia", "design": {"dopant": "B", "codopant": "In", "share": 50}, "added_cations_1e14_per_cm2": {"B": 3.63, "In": 3.63}, "method": "Learned potentials made this structure. NEP89 quenched the two films, and PET-MAD relaxed them, and then, with every mass set to 25 u, melted the middle of the stack at 5000 K, held it at 3200 K for 4.5 ps, cooled it to 1400 K in 9 ps and then to 100 K, and relaxed it. r²SCAN at 500 eV (PAW, Γ point, dipole correction) then relaxed it for up to 12 steps, towards 0.12 eV/Å. Atoms tagged 0 stayed where the potentials put them, and those tagged 2 moved as one body. The undoped stacks' and crystalline oxides' values were calculated beforehand in the DFT code, with the same PAW files. A threshold shift is the vacuum step of a blank, which is the same stack with a layer of HfO₂, less this stack's.", "check_against_measurements": "This method missed its check: for six elements, differences between mean shifts were 0.32 V off, where 0.25 was allowed and predicting no change gives 0.44. That supports a large change's direction, and not its size. The other quantities are unchecked. No measured shift was compared for B. No measured shift was compared for In.", "limits": "There is no silicon channel, gate metal or fixed charge, and the layer was put at the interface by hand. The potentials have no explicit long-range electrostatics. PET-MAD's energies favour large dipoles more than r²SCAN's do, so it probably exaggerates differences between layers. The slab's free faces can set its gap. The melt's height is fixed by an assumed volume for each oxide, which the added thickness mostly repeats.", "note": "This is one small glass. Its step scatters from glass to glass by 0.6 to 1.2 V, depending on the layer, so only the mean of many is a prediction. A state's shares are as the DFT code divides it among the atoms, and another division would give other shares.", "zero_of_the_shifts": "The blank only adds HfO₂ to HfO₂, which should shift nothing, yet its vacuum step lies 0.26 ± 0.05 V from that of the stack with no layer, for an unknown cause. So the zero of these shifts is unsure by about that much, and those from the blank were mostly more negative than the measured ones. This layer's mean shift is negative from the blank and positive from the stack with no layer, so the calculation doesn't show which way it moves a threshold.", "threshold_shift_of_all_cells_V": {"mean": -0.071, "standard_error": 0.074, "cells": 126, "mean_from_the_stack_with_no_layer": 0.189}, "r2SCAN": {"vacuum_step_hafnia_less_silica_eV": -1.62, "slab_gap_eV": 2.56, "highest_filled_state_shares": {"O": 0.93, "Si": 0.01, "Hf": 0.01, "In": 0.02, "B": 0.02}, "lowest_empty_state_shares": {"O": 0.51, "Si": 0.02, "Hf": 0.04, "In": 0.42, "B": 0.02}, "threshold_shift_V": 0.343, "largest_force_left_eV_per_angstrom": 0.507, "dopants": {"B": {"effective_coordination_number": 2.92, "oxygen_bond_angstrom": 1.373, "share_of_its_oxygens_on_Si": 0.1, "share_of_its_oxygens_on_Hf": 0.5}, "In": {"effective_coordination_number": 4.51, "oxygen_bond_angstrom": 2.126, "share_of_its_oxygens_on_Si": 0.21, "share_of_its_oxygens_on_Hf": 0.5}}, "Si_O_Si_bridges": 46, "oxygens_on_one_Si": 4, "O_O_bonds": 0}, "structure_from_the_learned_potentials": {"cell_angstrom": [10.5, 10.5, 29.0], "elements": "O O O O O O Si O Si Si Si O O O O O Si Si Si O O O O O O Si Si Si O O O Si O O O O Si O O O O Si O O O O Si Si O O Si Si O O Si O O O O O Si Si Si Si O O O Si O O O Si O O Hf O O Hf Hf Hf O O O Hf O O O O Hf O O O Hf O O Hf O O O O Hf O Hf O O Hf O O O O O O Hf Hf Hf O Hf Hf O O O Hf Hf O Hf O O O Hf O Hf O O O O O O O O Hf Hf O O Hf O O In O O B O B O O O O In B In O B In O O", "tags": "01000110010010111010110110011101111010000110111101110000110000011010101022221112112112212212212122211122122221112211111112221112121121212122221111111111111111111111", "positions_angstrom": [[2.609, 7.785, 8.342], [7.204, 4.87, 11.301], [5.663, 5.964, 8.559], [4.306, 8.141, 6.393], [8.296, 1.01, 6.23], [7.041, 7.488, 12.16], [8.054, 0.476, 11.176], [8.242, 5.737, 7.554], [5.286, 4.387, 8.492], [10.065, 4.792, 11.838], [10.488, 8.053, 6.507], [6.395, 3.799, 7.483], [3.923, 1.163, 12.922], [2.153, 3.563, 5.773], [5.507, 3.586, 9.919], [1.237, 9.863, 9.448], [4.296, 2.739, 13.183], [8.825, 5.439, 6.067], [1.286, 8.263, 9.17], [3.838, 4.085, 7.83], [4.858, 0.527, 10.609], [3.271, 3.714, 12.422], [0.274, 1.742, 6.063], [7.498, 2.045, 11.086], [1.942, 7.529, 13.344], [6.728, 1.001, 6.56], [0.624, 3.317, 6.308], [2.48, 7.688, 11.858], [7.784, 6.972, 9.78], [9.635, 0.455, 10.831], [6.477, 1.127, 8.188], [5.832, 0.145, 9.344], [10.074, 8.592, 15.401], [7.182, 10.116, 10.091], [5.766, 3.12, 12.609], [6.797, 8.0, 7.578], [0.866, 3.53, 9.467], [1.538, 8.068, 5.99], [9.853, 0.628, 8.258], [2.889, 5.972, 6.318], [6.051, 10.086, 6.136], [2.519, 4.853, 11.551], [1.062, 1.948, 9.772], [4.785, 4.361, 5.414], [3.236, 9.16, 11.694], [2.184, 4.309, 10.045], [4.326, 10.337, 12.01], [0.204, 0.588, 9.614], [9.567, 6.902, 5.769], [10.105, 4.081, 10.352], [6.907, 8.864, 13.019], [7.817, 6.385, 11.268], [9.976, 4.324, 5.738], [4.895, 9.647, 8.458], [7.15, 6.618, 8.371], [6.222, 2.207, 5.576], [1.097, 5.057, 12.298], [1.343, 7.637, 10.661], [7.487, 4.775, 5.304], [0.604, 3.731, 7.862], [3.409, 4.463, 6.296], [5.507, 8.925, 7.14], [6.265, 3.812, 5.862], [6.539, 3.386, 11.194], [3.329, 6.277, 11.536], [0.049, 7.833, 8.159], [9.284, 3.987, 12.976], [2.859, 7.511, 6.758], [9.355, 6.259, 11.713], [9.984, 9.557, 6.158], [5.444, 9.52, 12.861], [9.77, 0.587, 6.651], [8.857, 3.66, 21.682], [1.864, 8.911, 21.688], [7.107, 10.324, 22.167], [3.607, 1.265, 23.696], [0.127, 4.826, 20.001], [3.612, 0.83, 18.494], [1.889, 3.413, 19.541], [5.359, 2.412, 23.27], [0.24, 0.213, 16.196], [7.323, 1.392, 16.405], [3.612, 8.956, 23.647], [0.06, 0.735, 18.091], [3.467, 5.679, 16.15], [1.86, 6.189, 21.879], [7.11, 6.515, 23.691], [8.886, 4.915, 18.073], [7.109, 5.074, 22.166], [1.86, 3.661, 21.684], [7.942, 3.572, 15.775], [5.362, 3.658, 21.683], [3.608, 10.324, 22.17], [3.561, 7.538, 19.841], [8.859, 8.909, 21.685], [7.148, 6.167, 18.324], [0.11, 6.515, 23.693], [5.358, 0.937, 21.881], [7.109, 1.266, 23.692], [7.246, 2.295, 19.515], [0.094, 6.171, 18.327], [1.776, 4.792, 18.041], [8.858, 2.412, 23.267], [3.61, 3.707, 23.641], [1.92, 9.105, 15.725], [1.861, 7.66, 23.271], [1.859, 0.939, 21.88], [0.108, 1.267, 23.694], [3.611, 6.513, 23.692], [2.274, 2.251, 17.727], [7.05, 8.255, 14.549], [3.698, 4.799, 19.879], [0.109, 10.326, 22.17], [3.609, 5.074, 22.165], [8.844, 8.746, 19.563], [0.067, 10.054, 19.986], [5.404, 3.403, 19.525], [3.577, 6.148, 18.308], [7.073, 4.82, 19.96], [1.884, 7.318, 17.997], [3.592, 2.26, 19.941], [5.36, 7.661, 23.267], [1.859, 2.412, 23.269], [0.108, 8.957, 23.645], [5.332, 8.616, 19.603], [3.642, 10.038, 20.084], [5.329, 7.178, 18.088], [8.859, 0.936, 21.879], [1.835, 8.707, 19.59], [5.357, 8.909, 21.682], [6.891, 0.706, 18.251], [7.032, 10.03, 20.03], [5.36, 6.186, 21.877], [0.172, 2.294, 19.532], [7.107, 8.958, 23.642], [5.226, 2.014, 18.023], [7.109, 3.708, 23.643], [5.252, 9.989, 18.07], [0.106, 3.708, 23.64], [0.109, 5.076, 22.166], [8.86, 7.661, 23.27], [8.86, 6.188, 21.879], [0.091, 7.544, 19.794], [8.954, 3.477, 19.469], [6.678, 6.228, 15.872], [8.775, 6.624, 14.917], [5.882, 4.248, 15.786], [4.347, 3.17, 14.818], [7.901, 10.095, 12.568], [8.19, 2.403, 16.525], [9.189, 2.374, 17.5], [7.434, 7.06, 15.091], [1.887, 10.215, 18.253], [7.127, 7.53, 19.816], [0.289, 6.337, 15.982], [5.54, 4.629, 17.832], [2.277, 7.169, 15.298], [9.896, 7.278, 15.459], [9.686, 4.44, 14.91], [8.77, 10.235, 18.168], [0.634, 9.491, 15.766], [2.468, 3.717, 16.165], [8.842, 7.38, 17.949], [0.866, 3.419, 15.1]]}, "structure_after_r2SCAN": {"cell_angstrom": [10.5, 10.5, 29.0], "elements": "O O O O O O Si O Si Si Si O O O O O Si Si Si O O O O O O Si Si Si O O O Si O O O O Si O O O O Si O O O O Si Si O O Si Si O O Si O O O O O Si Si Si Si O O O Si O O O Si O O Hf O O Hf Hf Hf O O O Hf O O O O Hf O O O Hf O O Hf O O O O Hf O Hf O O Hf O O O O O O Hf Hf Hf O Hf Hf O O O Hf Hf O Hf O O O Hf O Hf O O O O O O O O Hf Hf O O Hf O O In O O B O B O O O O In B In O B In O O", "tags": "01000110010010111010110110011101111010000110111101110000110000011010101022221112112112212212212122211122122221112211111112221112121121212122221111111111111111111111", "positions_angstrom": [[2.609, 7.785, 8.342], [7.137, 4.921, 11.4], [5.663, 5.964, 8.559], [4.306, 8.141, 6.393], [8.296, 1.01, 6.23], [7.117, 7.557, 12.179], [8.078, 0.556, 11.133], [8.242, 5.737, 7.554], [5.286, 4.387, 8.492], [10.074, 4.757, 11.832], [10.488, 8.053, 6.507], [6.395, 3.799, 7.483], [3.82, 1.119, 12.824], [2.153, 3.563, 5.773], [5.515, 3.611, 9.918], [1.247, 9.867, 9.438], [4.214, 2.687, 13.021], [8.825, 5.439, 6.067], [1.283, 8.271, 9.145], [3.838, 4.085, 7.83], [4.853, 0.566, 10.564], [3.256, 3.652, 12.182], [0.274, 1.742, 6.063], [7.528, 2.116, 11.042], [1.938, 7.468, 13.21], [6.728, 1.001, 6.56], [0.624, 3.317, 6.308], [2.49, 7.671, 11.748], [7.773, 6.958, 9.788], [9.66, 0.507, 10.807], [6.477, 1.127, 8.188], [5.837, 0.152, 9.329], [10.187, 8.799, 14.876], [7.192, 10.153, 10.087], [5.719, 3.063, 12.564], [6.797, 8.0, 7.578], [0.849, 3.527, 9.448], [1.538, 8.068, 5.99], [9.853, 0.628, 8.258], [2.889, 5.972, 6.318], [6.051, 10.086, 6.136], [2.509, 4.866, 11.435], [1.107, 1.952, 9.744], [4.785, 4.361, 5.414], [3.256, 9.126, 11.573], [2.138, 4.388, 9.932], [4.3, 10.325, 11.921], [0.229, 0.605, 9.595], [9.567, 6.902, 5.769], [10.088, 4.032, 10.353], [6.941, 8.989, 12.954], [7.826, 6.405, 11.287], [9.976, 4.324, 5.738], [4.895, 9.647, 8.458], [7.15, 6.618, 8.371], [6.222, 2.207, 5.576], [1.122, 5.014, 12.255], [1.309, 7.608, 10.612], [7.487, 4.775, 5.304], [0.604, 3.731, 7.862], [3.409, 4.463, 6.296], [5.507, 8.925, 7.14], [6.265, 3.812, 5.862], [6.533, 3.417, 11.194], [3.347, 6.268, 11.423], [0.049, 7.833, 8.159], [9.312, 3.958, 12.976], [2.859, 7.511, 6.758], [9.367, 6.224, 11.695], [9.984, 9.557, 6.158], [5.446, 9.55, 12.763], [9.77, 0.587, 6.651], [8.914, 3.828, 21.164], [1.921, 9.079, 21.171], [7.164, 10.492, 21.649], [3.664, 1.433, 23.178], [0.123, 4.993, 19.472], [3.699, 1.031, 17.955], [1.936, 3.58, 19.032], [5.416, 2.58, 22.752], [0.235, 0.468, 15.63], [7.155, 1.307, 15.761], [3.669, 9.124, 23.129], [0.085, 0.912, 17.53], [3.598, 5.762, 15.68], [1.917, 6.357, 21.361], [7.167, 6.683, 23.173], [8.969, 5.047, 17.422], [7.165, 5.242, 21.648], [1.916, 3.829, 21.167], [7.525, 3.651, 15.346], [5.419, 3.826, 21.165], [3.665, 10.492, 21.653], [3.625, 7.709, 19.369], [8.915, 9.077, 21.167], [7.191, 6.353, 17.831], [0.167, 6.683, 23.176], [5.414, 1.105, 21.364], [7.166, 1.434, 23.174], [7.244, 2.444, 19.187], [0.165, 6.324, 17.815], [1.892, 5.039, 17.614], [8.915, 2.58, 22.749], [3.667, 3.875, 23.123], [2.018, 9.507, 15.101], [1.918, 7.828, 22.753], [1.916, 1.107, 21.363], [0.165, 1.435, 23.176], [3.668, 6.681, 23.174], [2.396, 2.484, 17.254], [7.107, 8.481, 14.505], [3.722, 4.956, 19.458], [0.166, 10.494, 21.652], [3.666, 5.242, 21.647], [8.918, 8.901, 19.058], [0.136, 10.24, 19.469], [5.45, 3.539, 19.071], [3.696, 6.297, 17.908], [7.189, 4.992, 19.425], [2.057, 7.562, 17.403], [3.648, 2.413, 19.451], [5.417, 7.829, 22.749], [1.916, 2.58, 22.751], [0.165, 9.125, 23.127], [5.401, 8.824, 19.081], [3.685, 10.218, 19.548], [5.389, 7.398, 17.589], [8.916, 1.104, 21.361], [1.923, 8.924, 19.058], [5.414, 9.077, 21.164], [7.02, 0.912, 17.77], [7.112, 10.197, 19.508], [5.417, 6.354, 21.359], [0.164, 2.512, 18.859], [7.163, 9.126, 23.124], [5.331, 2.227, 17.533], [7.166, 3.876, 23.125], [5.33, 10.202, 17.581], [0.163, 3.876, 23.122], [0.166, 5.244, 21.649], [8.916, 7.829, 22.752], [8.917, 6.356, 21.362], [0.217, 7.731, 19.228], [8.919, 3.652, 18.925], [6.79, 6.328, 15.567], [8.84, 6.817, 14.593], [5.577, 4.549, 15.4], [4.128, 3.192, 14.609], [7.919, 10.219, 12.536], [7.819, 2.432, 15.952], [8.714, 2.41, 17.075], [7.521, 7.244, 14.867], [1.924, 10.44, 17.715], [7.182, 7.709, 19.315], [0.382, 6.591, 15.608], [5.478, 4.867, 17.476], [2.375, 7.492, 15.172], [10.008, 7.494, 15.018], [9.379, 4.619, 14.91], [8.853, 10.346, 17.645], [0.703, 9.773, 15.183], [2.33, 3.92, 15.681], [8.898, 7.52, 17.479], [0.415, 3.502, 15.519]]}, "run_times": ["melt and quench of 2 cells with the learned potential PET-MAD, 64 runs (164 atoms): 2,041 to 6,182 s each on 4 vCPUs (AMD EPYC, Intel Xeon).", "r²SCAN relaxation, 128 runs (164 atoms): 115 to 1,090 s each on 16 vCPUs (AMD EPYC, Intel Xeon).", "HSE06 single point, 4 runs (164 atoms): 442 to 849 s each on 16 vCPUs (AMD EPYC, Intel Xeon)."]}